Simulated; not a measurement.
{"material": "amorphous Zr₀.₆Hf₀.₄O₂ on GaN", "family": "amorphous insulators on GaN and silicon carbide", "design": {"channel": "GaN", "host": "Zr", "guest": "Hf", "share": 0.4, "nitrogen": 0}, "what": "one periodic stack of amorphous Zr₀.₆Hf₀.₄O₂ and GaN(0001), with two interfaces", "formula": "Ga120Hf14Zr21H18N120O79", "method": "Quenched from the melt with the learned potential PET-MAD, and partly relaxed in r²SCAN with the channel's inner planes held. The barriers use this stack's line-up, HSE06 edges for the channel, and dielectric-dependent PBE0 edges for the vibrating glass. The channel is two mirrored halves, whose backs are capped with hydrogen and face each other across a gap.", "check_against_measurements": {"summary": "Barriers for holes were compared with 18 photoemission values from three groups, mostly of simple oxides on GaN. A change of insulator within one group's values was 0.63 eV off, against 1.03 eV for predicting no change, but among the metal oxides alone it was hardly better than predicting no change. Barriers for electrons failed the same check (1.6 eV off, no better than no change), and oxynitrides, the interface's own dipole and the other properties are unchecked.", "properties": {"barrier for holes": {"bar": "missed, with an error in a change of 0.63 eV, where 0.5 was allowed and predicting no change gives 1.03", "least_change_taken_as_resolved": "0.65 eV"}}, "failed": {"barrier for electrons": "an error in a change of 1.63 eV, against a bar of 0.50 and 1.60 for predicting no change"}}, "known_limit": "Against 12 measured cases on GaN and SiC, ten of this method's conduction edges were within about 0.8 eV, as often high as low. MgO's was about 3 eV too low, and that of an oxide of Al and Ti 1.5 eV too high. So a change in the barrier for electrons between insulators was no better than predicting none.", "caveats": ["By our own rule, a cell is partly crystallised if its cations' strongest Bragg peak is over half a perfect crystal's. Glassy ones have 0.15 to 0.4 of it, and some lie between.", "The hybrid's gaps of these glasses can miss those of real films by about 2 eV either way. Silica's is 9.9 eV against a measured 8.9 (Afanas'ev and Stesmans, 2000), and MgO's barriers on GaN are 2.3 eV for holes and 0.1 for electrons, against a measured 1.2 and 2.8 (Supardan and colleagues, 2019)."], "against_photoemission": "This very pair wasn't compared. In the check's ZrO₂ on GaN, the insulator's conduction edge over the channel's valence edge is 0.32 eV below one group's measured value, and the barrier for holes is 0.75 eV above one group's measured value. This design may miss by another amount.", "quench_ps": 13.8, "partly_crystallised": false, "strongest_bragg_peak_of_the_cations": 0.301, "barriers_ev": {"electrons": 1.145, "holes": 1.333}, "r2scan_gap_at_one_k_point_ev": 2.389, "largest_force_left_ev_angstrom": 0.224, "structure_from_learned_potential": {"lattice_angstrom": [[9.567, 5.524, 0.0], [-9.567, 5.524, 0.0], [0.0, 0.0, 44.342]], "sites_fractional": [["Ga", 0.0006, 0.5021, 0.6329], ["Ga", 0.1665, 0.8319, 0.6331], ["Ga", 0.9984, 0.9951, 0.634], ["Ga", 0.1681, 0.3371, 0.6353], ["Ga", 0.3386, 0.6671, 0.6294], ["Ga", 0.3289, 0.161, 0.6323], ["Ga", 0.5011, 0.4925, 0.6324], ["Ga", 0.6675, 0.8387, 0.6329], ["Ga", 0.4988, 0.9991, 0.631], ["Ga", 0.6673, 0.3266, 0.6314], ["Ga", 0.8278, 0.6644, 0.6333], ["Ga", 0.8404, 0.1694, 0.6318], ["N", 0.169, 0.667, 0.6183], ["N", 0.3316, 0.9978, 0.6175], ["N", 0.1635, 0.1672, 0.6202], ["N", 0.3349, 0.4961, 0.6184], ["N", 0.5029, 0.8353, 0.6167], ["N", 0.4986, 0.3268, 0.6177], ["N", 0.661, 0.6662, 0.6185], ["N", 0.8378, 0.001, 0.6181], ["N", 0.6699, 0.162, 0.6173], ["N", 0.8314, 0.4993, 0.6189], ["N", 0.9986, 0.829, 0.6187], ["N", 0.005, 0.337, 0.6182], ["Ga", 0.1665, 0.6669, 0.5742], ["Ga", 0.333, 0.9997, 0.5739], ["Ga", 0.1657, 0.167, 0.5751], ["Ga", 0.3332, 0.4984, 0.5742], ["Ga", 0.5013, 0.8341, 0.5734], ["Ga", 0.4997, 0.3324, 0.574], ["Ga", 0.6657, 0.6668, 0.5745], ["Ga", 0.8342, 0.0002, 0.5743], ["Ga", 0.6673, 0.1659, 0.5737], ["Ga", 0.8332, 0.5002, 0.5745], ["Ga", 0.9998, 0.8328, 0.5746], ["Ga", 0.0012, 0.334, 0.5744], ["N", 0.0, 0.5, 0.5598], ["N", 0.1667, 0.8333, 0.5598], ["N", 0.0, 0.0, 0.5598], ["N", 0.1667, 0.3333, 0.5598], ["N", 0.3333, 0.6667, 0.5598], ["N", 0.3333, 0.1667, 0.5598], ["N", 0.5, 0.5, 0.5598], ["N", 0.6667, 0.8333, 0.5598], ["N", 0.5, 0.0, 0.5598], ["N", 0.6667, 0.3333, 0.5598], ["N", 0.8333, 0.6667, 0.5598], ["N", 0.8333, 0.1667, 0.5598], ["Ga", 0.0, 0.5, 0.5156], ["Ga", 0.1667, 0.8333, 0.5156], ["Ga", 0.0, 0.0, 0.5156], ["Ga", 0.1667, 0.3333, 0.5156], ["Ga", 0.3333, 0.6667, 0.5156], ["Ga", 0.3333, 0.1667, 0.5156], ["Ga", 0.5, 0.5, 0.5156], ["Ga", 0.6667, 0.8333, 0.5156], ["Ga", 0.5, 0.0, 0.5156], ["Ga", 0.6667, 0.3333, 0.5156], ["Ga", 0.8333, 0.6667, 0.5156], ["Ga", 0.8333, 0.1667, 0.5156], ["N", 0.1667, 0.6667, 0.5012], ["N", 0.3333, 1.0, 0.5012], ["N", 0.1667, 0.1667, 0.5012], ["N", 0.3333, 0.5, 0.5012], ["N", 0.5, 0.8333, 0.5012], ["N", 0.5, 0.3333, 0.5012], ["N", 0.6667, 0.6667, 0.5012], ["N", 0.8333, 1.0, 0.5012], ["N", 0.6667, 0.1667, 0.5012], ["N", 0.8333, 0.5, 0.5012], ["N", 0.0, 0.8333, 0.5012], ["N", 1.0, 0.3333, 0.5012], ["Ga", 0.1667, 0.6667, 0.457], ["Ga", 0.3333, 1.0, 0.457], ["Ga", 0.1667, 0.1667, 0.457], ["Ga", 0.3333, 0.5, 0.457], ["Ga", 0.5, 0.8333, 0.457], ["Ga", 0.5, 0.3333, 0.457], ["Ga", 0.6667, 0.6667, 0.457], ["Ga", 0.8333, 1.0, 0.457], ["Ga", 0.6667, 0.1667, 0.457], ["Ga", 0.8333, 0.5, 0.457], ["Ga", 0.0, 0.8333, 0.457], ["Ga", 1.0, 0.3333, 0.457], ["N", 0.0, 0.5, 0.4426], ["N", 0.1667, 0.8333, 0.4426], ["N", 0.0, 0.0, 0.4426], ["N", 0.1667, 0.3333, 0.4426], ["N", 0.3333, 0.6667, 0.4426], ["N", 0.3333, 0.1667, 0.4426], ["N", 0.5, 0.5, 0.4426], ["N", 0.6667, 0.8333, 0.4426], ["N", 0.5, 0.0, 0.4426], ["N", 0.6667, 0.3333, 0.4426], ["N", 0.8333, 0.6667, 0.4426], ["N", 0.8333, 0.1667, 0.4426], ["Ga", 0.0, 0.5, 0.3985], ["Ga", 0.1667, 0.8333, 0.3985], ["Ga", 0.0, 0.0, 0.3985], ["Ga", 0.1667, 0.3333, 0.3985], ["Ga", 0.3333, 0.6667, 0.3985], ["Ga", 0.3333, 0.1667, 0.3985], ["Ga", 0.5, 0.5, 0.3985], ["Ga", 0.6667, 0.8333, 0.3985], ["Ga", 0.5, 0.0, 0.3985], ["Ga", 0.6667, 0.3333, 0.3985], ["Ga", 0.8333, 0.6667, 0.3985], ["Ga", 0.8333, 0.1667, 0.3985], ["N", 0.1667, 0.6667, 0.384], ["N", 0.3333, 1.0, 0.384], ["N", 0.1667, 0.1667, 0.384], ["N", 0.3333, 0.5, 0.384], ["N", 0.5, 0.8333, 0.384], ["N", 0.5, 0.3333, 0.384], ["N", 0.6667, 0.6667, 0.384], ["N", 0.8333, 1.0, 0.384], ["N", 0.6667, 0.1667, 0.384], ["N", 0.8333, 0.5, 0.384], ["N", 0.0, 0.8333, 0.384], ["N", 1.0, 0.3333, 0.384], ["H", 0.3333, 1.0, 0.361], ["H", 0.1667, 0.1667, 0.361], ["H", 0.3333, 0.5, 0.361], ["H", 0.5, 0.8333, 0.361], ["H", 0.6667, 0.6667, 0.361], ["H", 0.6667, 0.1667, 0.361], ["H", 0.8333, 0.5, 0.361], ["H", 0.0, 0.8333, 0.361], ["H", 1.0, 0.3333, 0.361], ["Ga", 0.9973, 0.5, 0.0011], ["Ga", 0.167, 0.8347, 0.0024], ["Ga", 0.9952, 0.9932, 0.0017], ["Ga", 0.1654, 0.3317, 0.9992], ["Ga", 0.3308, 0.6654, 0.9991], ["Ga", 0.3318, 0.1648, 0.9995], ["Ga", 0.4978, 0.4974, 0.9971], ["Ga", 0.663, 0.8301, 0.9989], ["Ga", 0.4978, 0.9987, 0.9994], ["Ga", 0.6618, 0.3296, 0.9992], ["Ga", 0.8304, 0.6656, 0.9992], ["Ga", 0.8314, 0.1614, 0.003], ["N", 0.165, 0.6636, 0.0148], ["N", 0.3341, 0.0014, 0.0151], ["N", 0.1648, 0.1649, 0.0141], ["N", 0.3321, 0.498, 0.0128], ["N", 0.4965, 0.8303, 0.0144], ["N", 0.4993, 0.3341, 0.0137], ["N", 0.6615, 0.6632, 0.0138], ["N", 0.8274, 0.9936, 0.0156], ["N", 0.6648, 0.1656, 0.0145], ["N", 0.8289, 0.4971, 0.0139], ["N", 0.9967, 0.8286, 0.0154], ["N", 0.0003, 0.3336, 0.0146], ["Ga", 0.1671, 0.6661, 0.0587], ["Ga", 0.3342, 0.0009, 0.0586], ["Ga", 0.167, 0.1668, 0.0582], ["Ga", 0.3339, 0.5, 0.0576], ["Ga", 0.4999, 0.833, 0.0581], ["Ga", 0.5003, 0.3342, 0.0579], ["Ga", 0.6656, 0.6661, 0.0577], ["Ga", 0.8319, 0.9982, 0.059], ["Ga", 0.6658, 0.1666, 0.0585], ["Ga", 0.8323, 0.4997, 0.0582], ["Ga", 0.999, 0.8322, 0.0589], ["Ga", 0.0009, 0.3339, 0.0587], ["N", 0.0, 0.5, 0.073], ["N", 0.1667, 0.8333, 0.073], ["N", 0.0, 0.0, 0.073], ["N", 0.1667, 0.3333, 0.073], ["N", 0.3333, 0.6667, 0.073], ["N", 0.3333, 0.1667, 0.073], ["N", 0.5, 0.5, 0.073], ["N", 0.6667, 0.8333, 0.073], ["N", 0.5, 0.0, 0.073], ["N", 0.6667, 0.3333, 0.073], ["N", 0.8333, 0.6667, 0.073], ["N", 0.8333, 0.1667, 0.073], ["Ga", 0.0, 0.5, 0.1171], ["Ga", 0.1667, 0.8333, 0.1171], ["Ga", 0.0, 0.0, 0.1171], ["Ga", 0.1667, 0.3333, 0.1171], ["Ga", 0.3333, 0.6667, 0.1171], ["Ga", 0.3333, 0.1667, 0.1171], ["Ga", 0.5, 0.5, 0.1171], ["Ga", 0.6667, 0.8333, 0.1171], ["Ga", 0.5, 0.0, 0.1171], ["Ga", 0.6667, 0.3333, 0.1171], ["Ga", 0.8333, 0.6667, 0.1171], ["Ga", 0.8333, 0.1667, 0.1171], ["N", 0.1667, 0.6667, 0.1316], ["N", 0.3333, 1.0, 0.1316], ["N", 0.1667, 0.1667, 0.1316], ["N", 0.3333, 0.5, 0.1316], ["N", 0.5, 0.8333, 0.1316], ["N", 0.5, 0.3333, 0.1316], ["N", 0.6667, 0.6667, 0.1316], ["N", 0.8333, 1.0, 0.1316], ["N", 0.6667, 0.1667, 0.1316], ["N", 0.8333, 0.5, 0.1316], ["N", 0.0, 0.8333, 0.1316], ["N", 1.0, 0.3333, 0.1316], ["Ga", 0.1667, 0.6667, 0.1757], ["Ga", 0.3333, 1.0, 0.1757], ["Ga", 0.1667, 0.1667, 0.1757], ["Ga", 0.3333, 0.5, 0.1757], ["Ga", 0.5, 0.8333, 0.1757], ["Ga", 0.5, 0.3333, 0.1757], ["Ga", 0.6667, 0.6667, 0.1757], ["Ga", 0.8333, 1.0, 0.1757], ["Ga", 0.6667, 0.1667, 0.1757], ["Ga", 0.8333, 0.5, 0.1757], ["Ga", 0.0, 0.8333, 0.1757], ["Ga", 1.0, 0.3333, 0.1757], ["N", 0.0, 0.5, 0.1902], ["N", 0.1667, 0.8333, 0.1902], ["N", 0.0, 0.0, 0.1902], ["N", 0.1667, 0.3333, 0.1902], ["N", 0.3333, 0.6667, 0.1902], ["N", 0.3333, 0.1667, 0.1902], ["N", 0.5, 0.5, 0.1902], ["N", 0.6667, 0.8333, 0.1902], ["N", 0.5, 0.0, 0.1902], ["N", 0.6667, 0.3333, 0.1902], ["N", 0.8333, 0.6667, 0.1902], ["N", 0.8333, 0.1667, 0.1902], ["Ga", 0.0, 0.5, 0.2343], ["Ga", 0.1667, 0.8333, 0.2343], ["Ga", 0.0, 0.0, 0.2343], ["Ga", 0.1667, 0.3333, 0.2343], ["Ga", 0.3333, 0.6667, 0.2343], ["Ga", 0.3333, 0.1667, 0.2343], ["Ga", 0.5, 0.5, 0.2343], ["Ga", 0.6667, 0.8333, 0.2343], ["Ga", 0.5, 0.0, 0.2343], ["Ga", 0.6667, 0.3333, 0.2343], ["Ga", 0.8333, 0.6667, 0.2343], ["Ga", 0.8333, 0.1667, 0.2343], ["N", 0.1667, 0.6667, 0.2487], ["N", 0.3333, 1.0, 0.2487], ["N", 0.1667, 0.1667, 0.2487], ["N", 0.3333, 0.5, 0.2487], ["N", 0.5, 0.8333, 0.2487], ["N", 0.5, 0.3333, 0.2487], ["N", 0.6667, 0.6667, 0.2487], ["N", 0.8333, 1.0, 0.2487], ["N", 0.6667, 0.1667, 0.2487], ["N", 0.8333, 0.5, 0.2487], ["N", 0.0, 0.8333, 0.2487], ["N", 1.0, 0.3333, 0.2487], ["H", 0.3333, 1.0, 0.2717], ["H", 0.1667, 0.1667, 0.2717], ["H", 0.3333, 0.5, 0.2717], ["H", 0.5, 0.8333, 0.2717], ["H", 0.6667, 0.6667, 0.2717], ["H", 0.6667, 0.1667, 0.2717], ["H", 0.8333, 0.5, 0.2717], ["H", 0.0, 0.8333, 0.2717], ["H", 1.0, 0.3333, 0.2717], ["O", 0.2392, 0.4022, 0.7906], ["O", 0.7715, 0.811, 0.8955], ["Zr", 0.3785, 0.5058, 0.826], ["O", 0.6522, 0.4882, 0.8379], ["Zr", 0.9639, 0.8608, 0.879], ["O", 0.4992, 0.4542, 0.7935], ["O", 0.2492, 0.812, 0.8488], ["Hf", 0.3257, 0.8051, 0.8067], ["O", 0.1857, 0.8432, 0.6749], ["O", 0.3997, 0.6891, 0.7764], ["Zr", 0.6691, 0.6551, 0.9301], ["O", 0.4926, 0.9617, 0.7801], ["O", 0.0497, 0.0627, 0.9002], ["O", 0.2666, 0.9113, 0.7296], ["Zr", 0.9752, 0.6758, 0.7583], ["O", 0.2484, 0.6008, 0.7212], ["O", 0.3071, 0.1645, 0.7879], ["O", 0.0404, 0.1108, 0.7868], ["O", 0.3222, 0.662, 0.9562], ["Hf", 0.8958, 0.1294, 0.761], ["Hf", 0.375, 0.5312, 0.6975], ["O", 0.9813, 0.5008, 0.9577], ["O", 0.652, 0.4893, 0.903], ["O", 0.7812, 0.3388, 0.8976], ["Zr", 0.5148, 0.2964, 0.8211], ["O", 0.8212, 0.2465, 0.7833], ["Hf", 0.4227, 0.9685, 0.8729], ["O", 0.8028, 0.6599, 0.9587], ["O", 0.6978, 0.8925, 0.6738], ["Zr", 0.807, 0.8189, 0.6996], ["O", 0.0135, 0.733, 0.903], ["O", 0.3075, 0.7962, 0.9037], ["O", 0.7805, 0.5388, 0.7738], ["O", 0.4659, 0.0954, 0.8338], ["Zr", 0.5874, 0.5377, 0.7538], ["O", 0.5768, 0.6857, 0.8351], ["Zr", 0.7602, 0.6892, 0.8169], ["O", 0.0557, 0.2637, 0.8533], ["O", 0.9686, 0.8024, 0.7259], ["Zr", 0.1103, 0.9895, 0.8059], ["O", 0.4721, 0.4429, 0.6745], ["O", 0.993, 0.9629, 0.6757], ["O", 0.4405, 0.1327, 0.8962], ["Zr", 0.1904, 0.6092, 0.8673], ["O", 0.3571, 0.1806, 0.9589], ["Hf", 0.8358, 0.3209, 0.9388], ["O", 0.135, 0.661, 0.7801], ["Zr", 0.2232, 0.2477, 0.7573], ["O", 0.2981, 0.4938, 0.8701], ["Zr", 0.785, 0.4875, 0.8688], ["O", 0.8607, 0.1916, 0.6736], ["Hf", 0.7458, 0.3331, 0.7508], ["O", 0.7232, 0.2988, 0.8397], ["O", 0.079, 0.3275, 0.7442], ["O", 0.8928, 0.6842, 0.8508], ["Zr", 0.1258, 0.6898, 0.9325], ["O", 0.5111, 0.8927, 0.8359], ["O", 0.9171, 0.2223, 0.9081], ["Hf", 0.8858, 0.2704, 0.8662], ["O", 0.1609, 0.3265, 0.9563], ["O", 0.3113, 0.1389, 0.6743], ["Zr", 0.3288, 0.81, 0.6984], ["O", 0.5797, 0.2366, 0.7828], ["O", 0.6372, 0.2782, 0.6712], ["O", 0.9859, 0.4878, 0.8592], ["O", 0.5779, 0.9431, 0.8935], ["O", 0.4894, 0.9772, 0.6728], ["Zr", 0.3126, 0.4918, 0.9228], ["Hf", 0.0008, 0.3665, 0.7008], ["O", 0.5862, 0.6754, 0.7208], ["O", 0.9729, 0.9896, 0.9614], ["O", 0.6614, 0.3113, 0.9561], ["O", 0.8218, 0.2231, 0.7261], ["O", 0.5073, 0.9842, 0.9589], ["O", 0.3553, 0.3117, 0.8412], ["O", 0.1692, 0.8277, 0.9619], ["Hf", 0.4973, 0.2781, 0.6971], ["O", 0.2422, 0.9209, 0.7902], ["Hf", 0.6513, 0.105, 0.8124], ["O", 0.9482, 0.4885, 0.7375], ["Hf", 0.4911, 0.835, 0.9337], ["O", 0.5086, 0.8823, 0.723], ["O", 0.1797, 0.3779, 0.6784], ["Zr", 0.6678, 0.8696, 0.86], ["O", 0.6371, 0.8066, 0.9571], ["O", 0.8432, 0.8792, 0.8396], ["O", 0.2624, 0.6072, 0.8246], ["O", 0.6885, 0.7273, 0.7754], ["Hf", 0.3965, 0.0668, 0.7608], ["Hf", 0.0092, 0.1471, 0.9376], ["O", 0.6365, 0.4208, 0.7271], ["O", 0.4897, 0.6622, 0.9102], ["Zr", 0.5917, 0.8381, 0.7601], ["Zr", 0.196, 0.5292, 0.7649], ["O", 0.5681, 0.1577, 0.7265], ["O", 0.7326, 0.9905, 0.7879], ["O", 0.0799, 0.0951, 0.7302], ["O", 0.7634, 0.0812, 0.8469], ["O", 0.3747, 0.4318, 0.7362], ["O", 0.001, 0.5017, 0.6739], ["O", 0.7873, 0.675, 0.673], ["O", 0.3138, 0.3141, 0.9077], ["O", 0.375, 0.6813, 0.6707], ["Zr", 0.1893, 0.2191, 0.8703], ["Zr", 0.6717, 0.0523, 0.699], ["O", 0.3375, 0.1722, 0.7304], ["O", 0.1328, 0.0183, 0.8502], ["O", 0.8525, 0.1714, 0.9615], ["O", 0.4882, 0.4886, 0.9536], ["Zr", 0.4792, 0.2826, 0.9267], ["Hf", 0.1568, 0.9941, 0.7047], ["O", 0.1503, 0.5243, 0.9106], ["O", 0.7739, 0.9708, 0.7305], ["O", 0.96, 0.7972, 0.7931]]}, "structure_after_r2scan": {"lattice_angstrom": [[9.567, 5.524, 0.0], [-9.567, 5.524, 0.0], [0.0, 0.0, 44.342]], "sites_fractional": [["Ga", 0.0022, 0.5042, 0.6328], ["Ga", 0.1685, 0.8339, 0.6333], ["Ga", 0.0009, 0.9977, 0.6339], ["Ga", 0.1699, 0.3402, 0.6359], ["Ga", 0.3404, 0.6698, 0.6299], ["Ga", 0.331, 0.1632, 0.6324], ["Ga", 0.5026, 0.4949, 0.6328], ["Ga", 0.6695, 0.8412, 0.6331], ["Ga", 0.5007, 0.0013, 0.6312], ["Ga", 0.6697, 0.3289, 0.6318], ["Ga", 0.8298, 0.6669, 0.6336], ["Ga", 0.8428, 0.1716, 0.6321], ["N", 0.1711, 0.6692, 0.6184], ["N", 0.3335, 0.9999, 0.6176], ["N", 0.1658, 0.1701, 0.6203], ["N", 0.3367, 0.4987, 0.6188], ["N", 0.5046, 0.8375, 0.6169], ["N", 0.5007, 0.3293, 0.6181], ["N", 0.6627, 0.6683, 0.6188], ["N", 0.8398, 0.0032, 0.618], ["N", 0.6719, 0.1642, 0.6175], ["N", 0.833, 0.5016, 0.6189], ["N", 0.0007, 0.8312, 0.6188], ["N", 0.0071, 0.3394, 0.6183], ["Ga", 0.1669, 0.6673, 0.5743], ["Ga", 0.3332, 0.9998, 0.574], ["Ga", 0.1659, 0.1675, 0.5752], ["Ga", 0.3333, 0.4987, 0.5745], ["Ga", 0.5015, 0.8344, 0.5735], ["Ga", 0.5, 0.3327, 0.5742], ["Ga", 0.6659, 0.6671, 0.5747], ["Ga", 0.8344, 0.0005, 0.5743], ["Ga", 0.6675, 0.1661, 0.5739], ["Ga", 0.8333, 0.5006, 0.5746], ["Ga", 0.0, 0.833, 0.5747], ["Ga", 0.0016, 0.3343, 0.5745], ["N", 0.0, 0.5, 0.5598], ["N", 0.1667, 0.8333, 0.5598], ["N", 0.0, 0.0, 0.5598], ["N", 0.1667, 0.3333, 0.5598], ["N", 0.3333, 0.6667, 0.5598], ["N", 0.3333, 0.1667, 0.5598], ["N", 0.5, 0.5, 0.5598], ["N", 0.6667, 0.8333, 0.5598], ["N", 0.5, 0.0, 0.5598], ["N", 0.6667, 0.3333, 0.5598], ["N", 0.8333, 0.6667, 0.5598], ["N", 0.8333, 0.1667, 0.5598], ["Ga", 0.0, 0.5, 0.5156], ["Ga", 0.1667, 0.8333, 0.5156], ["Ga", 0.0, 0.0, 0.5156], ["Ga", 0.1667, 0.3333, 0.5156], ["Ga", 0.3333, 0.6667, 0.5156], ["Ga", 0.3333, 0.1667, 0.5156], ["Ga", 0.5, 0.5, 0.5156], ["Ga", 0.6667, 0.8333, 0.5156], ["Ga", 0.5, 0.0, 0.5156], ["Ga", 0.6667, 0.3333, 0.5156], ["Ga", 0.8333, 0.6667, 0.5156], ["Ga", 0.8333, 0.1667, 0.5156], ["N", 0.1667, 0.6667, 0.5012], ["N", 0.3333, 1.0, 0.5012], ["N", 0.1667, 0.1667, 0.5012], ["N", 0.3333, 0.5, 0.5012], ["N", 0.5, 0.8333, 0.5012], ["N", 0.5, 0.3333, 0.5012], ["N", 0.6667, 0.6667, 0.5012], ["N", 0.8333, 1.0, 0.5012], ["N", 0.6667, 0.1667, 0.5012], ["N", 0.8333, 0.5, 0.5012], ["N", 0.0, 0.8333, 0.5012], ["N", 1.0, 0.3333, 0.5012], ["Ga", 0.1667, 0.6667, 0.457], ["Ga", 0.3333, 1.0, 0.457], ["Ga", 0.1667, 0.1667, 0.457], ["Ga", 0.3333, 0.5, 0.457], ["Ga", 0.5, 0.8333, 0.457], ["Ga", 0.5, 0.3333, 0.457], ["Ga", 0.6667, 0.6667, 0.457], ["Ga", 0.8333, 1.0, 0.457], ["Ga", 0.6667, 0.1667, 0.457], ["Ga", 0.8333, 0.5, 0.457], ["Ga", 0.0, 0.8333, 0.457], ["Ga", 1.0, 0.3333, 0.457], ["N", 0.0, 0.5, 0.4426], ["N", 0.1667, 0.8333, 0.4426], ["N", 0.0, 0.0, 0.4426], ["N", 0.1667, 0.3333, 0.4426], ["N", 0.3333, 0.6667, 0.4426], ["N", 0.3333, 0.1667, 0.4426], ["N", 0.5, 0.5, 0.4426], ["N", 0.6667, 0.8333, 0.4426], ["N", 0.5, 0.0, 0.4426], ["N", 0.6667, 0.3333, 0.4426], ["N", 0.8333, 0.6667, 0.4426], ["N", 0.8333, 0.1667, 0.4426], ["Ga", 0.0, 0.5, 0.3985], ["Ga", 0.1667, 0.8333, 0.3985], ["Ga", 0.0, 0.0, 0.3985], ["Ga", 0.1667, 0.3333, 0.3985], ["Ga", 0.3333, 0.6667, 0.3985], ["Ga", 0.3333, 0.1667, 0.3985], ["Ga", 0.5, 0.5, 0.3985], ["Ga", 0.6667, 0.8333, 0.3985], ["Ga", 0.5, 0.0, 0.3985], ["Ga", 0.6667, 0.3333, 0.3985], ["Ga", 0.8333, 0.6667, 0.3985], ["Ga", 0.8333, 0.1667, 0.3985], ["N", 0.1667, 0.6667, 0.384], ["N", 0.3333, 1.0, 0.384], ["N", 0.1667, 0.1667, 0.384], ["N", 0.3333, 0.5, 0.384], ["N", 0.5, 0.8333, 0.384], ["N", 0.5, 0.3333, 0.384], ["N", 0.6667, 0.6667, 0.384], ["N", 0.8333, 1.0, 0.384], ["N", 0.6667, 0.1667, 0.384], ["N", 0.8333, 0.5, 0.384], ["N", 0.0, 0.8333, 0.384], ["N", 1.0, 0.3333, 0.384], ["H", 0.3333, 1.0, 0.361], ["H", 0.1667, 0.1667, 0.361], ["H", 0.3333, 0.5, 0.361], ["H", 0.5, 0.8333, 0.361], ["H", 0.6667, 0.6667, 0.361], ["H", 0.6667, 0.1667, 0.361], ["H", 0.8333, 0.5, 0.361], ["H", 0.0, 0.8333, 0.361], ["H", 1.0, 0.3333, 0.361], ["Ga", 0.9975, 0.5004, 0.001], ["Ga", 0.1663, 0.835, 0.0018], ["Ga", 0.9958, 0.9953, 0.0014], ["Ga", 0.1658, 0.3325, 0.9992], ["Ga", 0.3307, 0.666, 0.9992], ["Ga", 0.3324, 0.166, 0.9995], ["Ga", 0.4983, 0.4987, 0.9974], ["Ga", 0.6628, 0.8312, 0.9993], ["Ga", 0.4982, 0.9994, 0.9998], ["Ga", 0.6625, 0.3305, 0.9993], ["Ga", 0.8306, 0.6672, 0.9997], ["Ga", 0.8321, 0.1627, 0.0031], ["N", 0.165, 0.6646, 0.0146], ["N", 0.3335, 0.0014, 0.0148], ["N", 0.1654, 0.1662, 0.0141], ["N", 0.3324, 0.499, 0.0129], ["N", 0.4964, 0.8309, 0.0145], ["N", 0.4999, 0.335, 0.0138], ["N", 0.6616, 0.6643, 0.0141], ["N", 0.828, 0.9948, 0.0155], ["N", 0.6654, 0.1666, 0.0146], ["N", 0.8295, 0.4981, 0.0139], ["N", 0.9975, 0.8306, 0.0152], ["N", 0.0011, 0.3348, 0.0147], ["Ga", 0.167, 0.6664, 0.0586], ["Ga", 0.3338, 0.0007, 0.0585], ["Ga", 0.1669, 0.1669, 0.0582], ["Ga", 0.3338, 0.5001, 0.0577], ["Ga", 0.4997, 0.833, 0.0582], ["Ga", 0.5003, 0.3343, 0.058], ["Ga", 0.6655, 0.6662, 0.058], ["Ga", 0.832, 0.9984, 0.059], ["Ga", 0.6658, 0.1667, 0.0586], ["Ga", 0.8324, 0.4998, 0.0582], ["Ga", 0.9993, 0.8327, 0.0588], ["Ga", 0.0011, 0.3341, 0.0587], ["N", 0.0, 0.5, 0.073], ["N", 0.1667, 0.8333, 0.073], ["N", 0.0, 0.0, 0.073], ["N", 0.1667, 0.3333, 0.073], ["N", 0.3333, 0.6667, 0.073], ["N", 0.3333, 0.1667, 0.073], ["N", 0.5, 0.5, 0.073], ["N", 0.6667, 0.8333, 0.073], ["N", 0.5, 0.0, 0.073], ["N", 0.6667, 0.3333, 0.073], ["N", 0.8333, 0.6667, 0.073], ["N", 0.8333, 0.1667, 0.073], ["Ga", 0.0, 0.5, 0.1171], ["Ga", 0.1667, 0.8333, 0.1171], ["Ga", 0.0, 0.0, 0.1171], ["Ga", 0.1667, 0.3333, 0.1171], ["Ga", 0.3333, 0.6667, 0.1171], ["Ga", 0.3333, 0.1667, 0.1171], ["Ga", 0.5, 0.5, 0.1171], ["Ga", 0.6667, 0.8333, 0.1171], ["Ga", 0.5, 0.0, 0.1171], ["Ga", 0.6667, 0.3333, 0.1171], ["Ga", 0.8333, 0.6667, 0.1171], ["Ga", 0.8333, 0.1667, 0.1171], ["N", 0.1667, 0.6667, 0.1316], ["N", 0.3333, 1.0, 0.1316], ["N", 0.1667, 0.1667, 0.1316], ["N", 0.3333, 0.5, 0.1316], ["N", 0.5, 0.8333, 0.1316], ["N", 0.5, 0.3333, 0.1316], ["N", 0.6667, 0.6667, 0.1316], ["N", 0.8333, 1.0, 0.1316], ["N", 0.6667, 0.1667, 0.1316], ["N", 0.8333, 0.5, 0.1316], ["N", 0.0, 0.8333, 0.1316], ["N", 1.0, 0.3333, 0.1316], ["Ga", 0.1667, 0.6667, 0.1757], ["Ga", 0.3333, 1.0, 0.1757], ["Ga", 0.1667, 0.1667, 0.1757], ["Ga", 0.3333, 0.5, 0.1757], ["Ga", 0.5, 0.8333, 0.1757], ["Ga", 0.5, 0.3333, 0.1757], ["Ga", 0.6667, 0.6667, 0.1757], ["Ga", 0.8333, 1.0, 0.1757], ["Ga", 0.6667, 0.1667, 0.1757], ["Ga", 0.8333, 0.5, 0.1757], ["Ga", 0.0, 0.8333, 0.1757], ["Ga", 1.0, 0.3333, 0.1757], ["N", 0.0, 0.5, 0.1902], ["N", 0.1667, 0.8333, 0.1902], ["N", 0.0, 0.0, 0.1902], ["N", 0.1667, 0.3333, 0.1902], ["N", 0.3333, 0.6667, 0.1902], ["N", 0.3333, 0.1667, 0.1902], ["N", 0.5, 0.5, 0.1902], ["N", 0.6667, 0.8333, 0.1902], ["N", 0.5, 0.0, 0.1902], ["N", 0.6667, 0.3333, 0.1902], ["N", 0.8333, 0.6667, 0.1902], ["N", 0.8333, 0.1667, 0.1902], ["Ga", 0.0, 0.5, 0.2343], ["Ga", 0.1667, 0.8333, 0.2343], ["Ga", 0.0, 0.0, 0.2343], ["Ga", 0.1667, 0.3333, 0.2343], ["Ga", 0.3333, 0.6667, 0.2343], ["Ga", 0.3333, 0.1667, 0.2343], ["Ga", 0.5, 0.5, 0.2343], ["Ga", 0.6667, 0.8333, 0.2343], ["Ga", 0.5, 0.0, 0.2343], ["Ga", 0.6667, 0.3333, 0.2343], ["Ga", 0.8333, 0.6667, 0.2343], ["Ga", 0.8333, 0.1667, 0.2343], ["N", 0.1667, 0.6667, 0.2487], ["N", 0.3333, 1.0, 0.2487], ["N", 0.1667, 0.1667, 0.2487], ["N", 0.3333, 0.5, 0.2487], ["N", 0.5, 0.8333, 0.2487], ["N", 0.5, 0.3333, 0.2487], ["N", 0.6667, 0.6667, 0.2487], ["N", 0.8333, 1.0, 0.2487], ["N", 0.6667, 0.1667, 0.2487], ["N", 0.8333, 0.5, 0.2487], ["N", 0.0, 0.8333, 0.2487], ["N", 1.0, 0.3333, 0.2487], ["H", 0.3333, 1.0, 0.2717], ["H", 0.1667, 0.1667, 0.2717], ["H", 0.3333, 0.5, 0.2717], ["H", 0.5, 0.8333, 0.2717], ["H", 0.6667, 0.6667, 0.2717], ["H", 0.6667, 0.1667, 0.2717], ["H", 0.8333, 0.5, 0.2717], ["H", 0.0, 0.8333, 0.2717], ["H", 1.0, 0.3333, 0.2717], ["O", 0.2534, 0.406, 0.7916], ["O", 0.7769, 0.8179, 0.8958], ["Zr", 0.392, 0.5123, 0.8266], ["O", 0.6852, 0.5053, 0.8412], ["Zr", 0.9681, 0.8748, 0.8776], ["O", 0.5258, 0.4719, 0.7967], ["O", 0.2573, 0.8157, 0.8486], ["Hf", 0.3327, 0.8104, 0.8065], ["O", 0.1905, 0.8472, 0.675], ["O", 0.4127, 0.6953, 0.7767], ["Zr", 0.6726, 0.6623, 0.9307], ["O", 0.4985, 0.968, 0.78], ["O", 0.0589, 0.0725, 0.8997], ["O", 0.2711, 0.9184, 0.73], ["Zr", 0.9845, 0.6827, 0.7574], ["O", 0.2546, 0.6078, 0.7217], ["O", 0.3055, 0.1675, 0.7872], ["O", 0.0453, 0.1185, 0.7864], ["O", 0.3216, 0.6628, 0.9565], ["Hf", 0.9011, 0.1364, 0.7609], ["Hf", 0.3804, 0.5391, 0.6982], ["O", 0.9812, 0.4979, 0.9577], ["O", 0.6582, 0.4985, 0.905], ["O", 0.7958, 0.3571, 0.8974], ["Zr", 0.5455, 0.3129, 0.8242], ["O", 0.8246, 0.2519, 0.7828], ["Hf", 0.4267, 0.9734, 0.8726], ["O", 0.8062, 0.6665, 0.9593], ["O", 0.7018, 0.8973, 0.6737], ["Zr", 0.8131, 0.8258, 0.6995], ["O", 0.9848, 0.7082, 0.9025], ["O", 0.3034, 0.7974, 0.904], ["O", 0.7897, 0.5468, 0.7737], ["O", 0.4759, 0.1035, 0.8349], ["Zr", 0.5932, 0.5454, 0.7547], ["O", 0.5879, 0.6909, 0.8361], ["Zr", 0.7706, 0.6932, 0.8163], ["O", 0.0641, 0.2757, 0.8548], ["O", 0.9752, 0.8103, 0.7253], ["Zr", 0.116, 0.996, 0.8053], ["O", 0.4756, 0.4486, 0.6751], ["O", 0.9982, 0.969, 0.6755], ["O", 0.4443, 0.135, 0.8972], ["Zr", 0.1996, 0.6123, 0.8666], ["O", 0.3582, 0.1822, 0.959], ["Hf", 0.8339, 0.3197, 0.9385], ["O", 0.144, 0.6655, 0.7791], ["Zr", 0.2266, 0.2518, 0.757], ["O", 0.3089, 0.5001, 0.8702], ["Zr", 0.8204, 0.5304, 0.8746], ["O", 0.8645, 0.1973, 0.6737], ["Hf", 0.7495, 0.3398, 0.751], ["O", 0.7308, 0.2959, 0.8387], ["O", 0.0845, 0.3364, 0.7451], ["O", 0.921, 0.7111, 0.8484], ["Zr", 0.1199, 0.6852, 0.9315], ["O", 0.5176, 0.8971, 0.8356], ["O", 0.9072, 0.2167, 0.9077], ["Hf", 0.889, 0.2789, 0.8657], ["O", 0.1627, 0.3291, 0.9563], ["O", 0.317, 0.1438, 0.6742], ["Zr", 0.3334, 0.8161, 0.699], ["O", 0.584, 0.2445, 0.7837], ["O", 0.6448, 0.2857, 0.6718], ["O", 0.9955, 0.4991, 0.8592], ["O", 0.5767, 0.9436, 0.8937], ["O", 0.4937, 0.9841, 0.673], ["Zr", 0.3162, 0.4949, 0.9234], ["Hf", 0.0045, 0.3749, 0.7012], ["O", 0.5917, 0.6823, 0.7212], ["O", 0.978, 0.9968, 0.961], ["O", 0.6621, 0.313, 0.9562], ["O", 0.826, 0.2293, 0.7261], ["O", 0.5051, 0.9846, 0.9592], ["O", 0.3771, 0.3231, 0.8429], ["O", 0.1601, 0.8205, 0.9611], ["Hf", 0.5023, 0.2839, 0.6972], ["O", 0.2496, 0.9268, 0.7908], ["Hf", 0.659, 0.1094, 0.8124], ["O", 0.947, 0.4941, 0.7359], ["Hf", 0.4892, 0.8365, 0.9338], ["O", 0.5142, 0.89, 0.7232], ["O", 0.1838, 0.3842, 0.6789], ["Zr", 0.673, 0.8759, 0.8599], ["O", 0.6377, 0.8117, 0.9576], ["O", 0.8512, 0.8882, 0.8402], ["O", 0.27, 0.6101, 0.8237], ["O", 0.6978, 0.7359, 0.7754], ["Hf", 0.4019, 0.0756, 0.7616], ["Hf", 0.011, 0.1518, 0.9369], ["O", 0.636, 0.4254, 0.7279], ["O", 0.4922, 0.6661, 0.911], ["Zr", 0.6007, 0.8459, 0.7597], ["Zr", 0.2112, 0.535, 0.7662], ["O", 0.5725, 0.1652, 0.7268], ["O", 0.7408, 0.9966, 0.7879], ["O", 0.0828, 0.1011, 0.7294], ["O", 0.7707, 0.0859, 0.8472], ["O", 0.379, 0.4435, 0.7379], ["O", 0.0053, 0.5075, 0.6736], ["O", 0.7913, 0.6803, 0.6732], ["O", 0.3187, 0.3184, 0.9081], ["O", 0.3793, 0.6869, 0.671], ["Zr", 0.2012, 0.2297, 0.8697], ["Zr", 0.6768, 0.0594, 0.699], ["O", 0.3424, 0.1799, 0.7303], ["O", 0.1413, 0.0296, 0.8496], ["O", 0.8553, 0.1743, 0.9617], ["O", 0.4908, 0.4926, 0.9543], ["Zr", 0.4813, 0.286, 0.9272], ["Hf", 0.1614, 0.0002, 0.7047], ["O", 0.1533, 0.5247, 0.9102], ["O", 0.7801, 0.978, 0.7302], ["O", 0.9669, 0.8057, 0.7913]]}, "definitions": "The barrier for holes is the channel's valence edge less the insulator's, and that for electrons is the insulator's conduction edge less the channel's. By our own rule, the glass's valence edge passes over one filled level for every 20 anions, which in oxides usually puts it 0.2 to 0.7 eV under the highest, and with nitrogen can put it further. Its conduction edge passes over up to as many empty levels that are spread over fewer than ten atoms.", "run_times": ["r²SCAN and HSE06 on the channel's crystal (4 atoms): 11 s on 16 vCPUs (Intel Xeon).", "melt, quench and vibrations of the glass with PET-MAD, 6 runs (99 atoms): 1,718 to 1,877 s each on 4 vCPUs (AMD EPYC).", "r²SCAN relaxation of the glass in the DFT code, 6 runs (99 atoms): 141 to 843 s each on 16 vCPUs (AMD EPYC, Intel Xeon).", "levels of the glass in the DFT code, once with HSE06 and twice with dielectric-dependent PBE0, 6 runs (99 atoms): 269 to 452 s each on 16 vCPUs (AMD EPYC).", "melt and quench of the insulator on the channel with PET-MAD, 10 runs (282 atoms): 961 to 1,487 s each on 16 vCPUs (AMD EPYC).", "r²SCAN relaxation of the stack in the DFT code, 10 runs (372 atoms): 324 to 933 s each on 16 vCPUs (Intel Xeon)."]}